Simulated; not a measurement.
{"formula": "Cs3UCl8", "space_group": "P6_3mc", "property": "orbital make-up of the electronic states", "method": {"name": "r²SCAN+U (U = 1 eV on uranium), with Löwdin's projections of the states", "program": "dft", "known_error": "We haven't tested it with a U on an f shell, and without a U another choice of orbitals often changes a share by 10 to 60% of itself, and typically moves a centre by 0.1 eV, or by 0.3 for an early metal's d and 0.7 for a metal's p."}, "notes": ["The DFT code projects the states on free atoms' orbitals, made orthogonal by Löwdin's method, and our own script averages over energy, so counts and shares are approximate.", "A shell's centre is the mean energy of the middle 80% of its filled states, over all its element's atoms, and its marks are the means around their 10% and 90% points. Its count includes its share of the bonds, so a formally empty shell has one too.", "Energies are from the valence-band top, and states are counted down to −12 eV, or −17 for Cs 5p, U 6d and Cl 3p. A shell may have gaps between its marks, so its centre is a mean and needn't be a level. Weight in a distant band can pull a mark far out, and the centre too.", "The U lowers the filled states of the shell that it acts on and raises the empty ones, so these figures depend on its size.", "In reality the 5f states of U are much changed by spin–orbit coupling and by correlation, which are left out, so their figures are only a rough guide.", "The shares of the highest filled and the lowest empty state are means over any states that are degenerate with them. Those within 0.3 eV can differ, since a flatter band nearby can outweigh that state.", "The rest of the states lies in shells that aren't named, such as most elements' outer s, or in no orbital, as between the atoms. Most metals' empty p shells aren't projected on, so their neighbours' counts and shares take in part of that weight.", "The empty d shell of Cs isn't projected on, so the other atoms' shares take in part of that weight.", "The d shell of U is wide enough to take in part of the neighbours' states, so its weight in the filled states can be too high.", "These states are calculated without spin–orbit coupling, which would split Cs 5p.", "The remaining notes are on the crystal's structure and ground state.", "The ground state's moments on uranium are the spins alone, without the orbital moments that spin–orbit coupling brings. The real moments on uranium, and their order, may be quite different, or they may vanish.", "In our tests on UO₂, CeO₂ and CeF₃, the gap in r²SCAN+U was about 1 to 3 eV too narrow (against the measured gaps in Chen and Kaltsoyannis, J. Phys. Chem. C 126, 11426, 2022; Lukens et al., Chemical Science, 2023; and Itoh et al., Journal of Luminescence, 2009).", "With spin–orbit coupling a gap in r²SCAN+U is usually too narrow, so it needn't be nearer the real one than the gap without.", "r²SCAN+U can choose the wrong magnetic order, or give one to a crystal that really has none."], "caution": "The crystal's structure or ground state is in some doubt; see the notes after the results.", "structure": {"cell": {"a": 10.355, "c": 8.931}, "sites": [["Cs", "6c", 0.1532, 0.8468, 0], ["U", "2b", "1/3", "2/3", 0.4264], ["Cl", "2a", 0, 0, 0.2512], ["Cl", "2b", "1/3", "2/3", 0.1107], ["Cl", "6c", 0.2205, 0.7795, 0.6068], ["Cl", "6c", 0.4712, 0.5288, 0.3352]], "relaxed_in": "r²SCAN+U (U = 1 eV on uranium)", "starting_structure": "a calculated one from the Alexandria database"}, "values": {"filled_shells": {"Cs 5p": {"electrons_per_atom": 6.0, "centre_eV": -6.22, "lower_mark_eV": -6.3, "upper_mark_eV": -6.1}, "U 6d": {"electrons_per_atom": 2.4, "centre_eV": null, "lower_mark_eV": null, "upper_mark_eV": -2.4}, "U 5f": {"electrons_per_atom": 2.6, "centre_eV": -1.38, "lower_mark_eV": -2.0, "upper_mark_eV": -0.2}, "Cl 3p": {"electrons_per_atom": 5.4, "centre_eV": -1.46, "lower_mark_eV": -2.9, "upper_mark_eV": -0.2}}, "shares_within_0.3_eV_of_the_valence_band_top_percent": {"Cl 3p": 91, "U 5f": 6, "the rest": 3}, "shares_within_0.3_eV_of_the_conduction_band_bottom_percent": {"U 5f": 76, "Cl 3p": 21, "U 6d": 1, "the rest": 2}, "shares_of_the_highest_filled_state_percent": {"Cl 3p": 68, "U 5f": 31, "the rest": 1}, "shares_of_the_lowest_empty_state_percent": {"U 5f": 80, "Cl 3p": 17, "the rest": 3}, "other_spins_edge_below_the_valence_band_top_eV": 0.07, "other_spins_edge_above_the_conduction_band_bottom_eV": 0.58, "top_and_bottom_have_opposite_spins": false}, "ground_state": {"method": "r²SCAN+U", "program": "dft", "energy_above_hull_meV_per_atom": 21, "magnetic_order": "ferromagnetic", "kind_of_order_is_decided_in_this_method": false}, "notes_on_the_results": {"notes": ["Part of U 6d lies far down, among the s bands, which pull its lower mark down to −14.1 eV, and can pull its centre too, which comes out at −5.05 eV, so neither is given as a value.", "The highest energy at which Cs 5p holds most of the states is −6.06 eV, and the next band begins 2.80 eV above that.", "The remaining notes are on the crystal's structure and ground state.", "The magnetic order is undecided, since the lowest states are too close to rank with confidence. The spins lie 7.5 Å or more apart and hardly couple, so they would be paramagnetic at all but the lowest temperatures.", "The gap depends on the order: in r²SCAN+U and on the same k-points, another state, with opposed spins and no net moment, has a gap that is 0.08 eV wider.", "The electrons with a U may settle in several states, and this is the lowest that a search found in this cell."]}, "run_times": {"this_property": ["r²SCAN+U single point with density of states (24 atoms, 3×3×3 k-mesh, 7×7×7 k-mesh for the density of states, spin-polarised): 2.6 min on 16 vCPUs (Intel Xeon)."]}}